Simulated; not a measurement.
{"material": "amorphous Sn₈₀Zr₁₄Zn₆ oxide", "nominal_atomic_percent": {"O": 65.99, "Sn": 27.21, "Zn": 2.04, "Zr": 4.76}, "how_its_cells_were_made": "The learned potential PET-MAD-S 1.6 cooled 6 melts of about 100 atoms (starting temperature 3000 to 3600 K) at 66 to 79 K/ps, with its pressure corrected to DFT's, to 45% of their starting temperature, and then to 300 K in a few ps. VASP, in r²SCAN+rVV10 without spin, then relaxed each glass's atoms and volume at 0 K. Springs kept the hot anions from pairing. So fast a quench leaves more disorder than a real glass has, and the composition may really crystallise or unmix.", "cell": "Number 3 of 6. One cell's values scatter about the glass's.", "atoms_in_the_cell": {"O": 66, "Sn": 28, "Zn": 2, "Zr": 4}, "structure": {"method": "A learned potential's quench, last relaxed in r²SCAN+rVV10 by our DFT code.", "cubic_cell_side_angstrom": 10.783, "positions_angstrom": {"O": [[3.5, 8.71, 8.42], [9.97, 7.74, 1.92], [0.34, 0.24, 7.0], [0.23, 2.49, 0.86], [1.63, 1.51, 8.77], [6.08, 9.35, 7.88], [8.81, 9.61, 9.46], [6.27, 1.42, 2.66], [9.29, 10.07, 4.07], [9.54, 8.21, 6.27], [9.54, 4.75, 1.35], [2.27, 5.75, 4.35], [10.74, 10.45, 0.98], [6.35, 10.4, 0.18], [0.14, 5.78, 6.66], [3.96, 8.76, 0.4], [3.57, 6.29, 6.67], [3.62, 3.61, 8.79], [8.48, 4.7, 9.37], [0.05, 3.93, 8.92], [2.77, 6.16, 9.4], [0.19, 7.23, 9.39], [1.57, 8.89, 6.37], [8.91, 2.56, 7.08], [5.11, 6.55, 3.7], [4.2, 8.63, 5.72], [8.22, 6.8, 3.8], [6.7, 8.23, 1.94], [7.93, 2.49, 0.42], [6.65, 7.49, 6.1], [8.28, 6.9, 8.2], [4.93, 9.73, 3.09], [3.96, 6.11, 1.33], [5.6, 2.62, 7.33], [3.0, 0.5, 6.19], [5.85, 0.65, 5.51], [5.46, 4.38, 5.31], [1.28, 8.18, 0.79], [5.13, 2.07, 0.47], [9.89, 2.37, 3.3], [8.41, 10.52, 6.77], [2.59, 0.58, 0.98], [0.96, 0.27, 4.15], [4.07, 0.38, 9.01], [0.46, 7.73, 4.37], [7.6, 2.14, 5.1], [8.36, 5.13, 5.76], [8.45, 7.23, 10.7], [9.82, 1.47, 9.62], [5.62, 7.48, 9.52], [8.44, 0.03, 1.56], [1.92, 2.91, 3.21], [3.82, 1.38, 3.94], [0.39, 2.8, 5.88], [10.43, 4.85, 4.12], [5.78, 5.57, 7.88], [2.75, 3.44, 0.67], [1.41, 5.44, 1.79], [5.66, 4.28, 10.24], [6.87, 5.5, 1.07], [6.88, 1.2, 8.92], [2.83, 8.1, 3.23], [4.79, 3.61, 2.67], [2.93, 3.42, 5.96], [1.3, 9.73, 9.51], [7.25, 3.98, 3.4]], "Sn": [[10.65, 9.75, 5.49], [4.4, 4.33, 7.04], [0.34, 3.9, 2.41], [6.92, 5.96, 9.67], [10.13, 0.46, 2.74], [6.49, 3.51, 1.44], [6.64, 10.27, 2.19], [5.02, 2.17, 9.25], [4.66, 7.82, 2.16], [8.11, 0.53, 10.35], [7.99, 8.74, 7.48], [2.23, 10.4, 7.82], [6.67, 5.9, 4.78], [3.67, 4.87, 10.52], [5.07, 7.49, 7.4], [5.11, 9.52, 9.69], [9.57, 3.46, 10.55], [2.03, 1.87, 4.95], [7.22, 1.31, 6.92], [2.39, 7.96, 10.0], [8.31, 6.62, 1.81], [9.99, 5.79, 8.43], [2.59, 7.5, 5.26], [9.76, 6.54, 5.13], [4.34, 10.4, 4.91], [10.71, 2.09, 7.8], [1.12, 7.22, 2.51], [1.06, 0.84, 10.6]], "Zn": [[3.69, 5.17, 3.14], [1.42, 4.64, 5.71]], "Zr": [[3.51, 2.06, 1.82], [9.15, 3.34, 5.05], [5.79, 2.53, 4.3], [10.09, 8.5, 10.71]]}}, "density": {"method": "The volume that VASP's r²SCAN+rVV10 gave after the learned potential's quench.", "known_error": "It was 4% from the measured density (root mean square) in 45 oxide glasses and dense films.", "g_per_cm3": 6.46}, "thermal_conductivity": {"method": "Calculated by the harmonic theory of Allen and Feldman, in r²SCAN+rVV10 without spin, by our plane-wave PAW DFT code. That relaxed the cell's atoms again at its volume, to 0.003 eV/Å, and found its force constants by perturbation theory, at 500 eV and Γ. They were interpolated to 4×4×4 wavevectors, with the long-ranged forces of the Born charges. A mode's diffusivity sums its couplings to the others by the heat flux, and we gave that sum's delta function a Gaussian's standard deviation of 1.1 meV, which is four spacings of the lower half of the modes. The modes have Bose–Einstein statistics, and the structure is frozen at every temperature. Anharmonicity, the long free paths of sound waves, any electrons' heat and a film's interfaces are left out.", "known_error": "It usually reads low, and it failed its check on films. For about 55 bulk oxide glasses at room temperature, it gave a median 0.8 of the measured value, and 0.65 to 1.1 for eight in ten. About a quarter of those were measured as diffusivities, which we multiplied by our own heat capacities. For 19 oxide and nitride films the median was 0.8 too, but that range was 0.5 to 1.6, and it predicted the changes between one laboratory's films no better than assuming none. In–Zn and In–Ga–Zn oxides read 0.45 to 0.75, and no oxide of Hf or Zr could be checked. Other temperatures are nearly unchecked, and the cold values can be much lower still, as Si₃N₄'s was at 100 K.", "at_300_k_w_per_m_k": 0.834, "along_x_y_and_z_at_300_k_w_per_m_k": [0.813, 0.85, 0.84], "by_temperature_w_per_m_k": {"100 K": 0.431, "150 K": 0.588, "200 K": 0.7, "250 K": 0.779, "300 K": 0.834, "400 K": 0.902, "500 K": 0.939, "600 K": 0.962}}, "dielectric_response": {"method": "Perturbation theory in r²SCAN+rVV10 by our DFT code, on a shifted 2×2×2 mesh, with the ions' part from the harmonic modes at Γ. One soft mode can dominate that part in a cell.", "known_error": "These weren't themselves checked against measurements. In 356 oxide cells both constants were a median 2% above those of a method in VASP, whose static constant erred by about 25% against measured oxides. That one was 1.6 to 1.8 times too high for five of nine films with much La or Zr, and only 0.4 to 0.6 of the four highest measured constants, those of Nb₂O₅, SrTa₂O₆, LaLuO₃ and a bismuth borate.", "electronic_dielectric_constant": 4.33, "static_dielectric_constant": 17.6, "mean_born_charges_e": {"O": -2.14, "Sn": 4.19, "Zn": 2.24, "Zr": 4.88}}, "run_times": ["r²SCAN+rVV10 relaxation, perturbation theory with a field and Allen–Feldman sums in our DFT code (100 atoms): 677 s on 16 vCPUs (AMD EPYC)."]}